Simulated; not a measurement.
{"material": "anatase TiO₂, as a (101) film at −0.5% biaxial strain", "wanted": "its permittivity, soft modes and gap, as a capacitor's dielectric", "series": ["anatase TiO₂, as a (hkl) film at −0.5% biaxial strain: the film's plane changes", "anatase TiO₂, as a (101) film under biaxial strain: the strain changes"], "method": "Plane-wave PAW DFT in VASP 6.6.1 (a patched build, r10), at 0 K and without spin, in a neutral periodic cell, Ti₈O₁₆. It has a cutoff of 600 eV, mostly the GW potentials, a correction for Pulay stress, and 8 k-points, moved a quarter of a step off Γ. The learned potential PET-MAD searched for distortions from 33 shaken starts, and PBEsol relaxed its lowest minimum. Each functional relaxed the atoms and the lattice itself, and went on downhill wherever a vibration at Γ was unstable, alone or with a strain, whose stiffness was taken from the learned potential. So only distortions with this cell's period were tried. The film is a bulk cell with no surfaces, which can stretch and shear out of its plane. Its strain is counted from the stress-free cell's lattice in the same functional, made tetragonal at its own volume, and is positive in tension. Force constants are by central differences: along all 69 directions in PBEsol, and along the soft and polar ones (15 in r²SCAN+rVV10 and 15 in the LDA) in the others, with PBEsol's between the rest. Optical permittivities and Born charges are by perturbation theory, which VASP doesn't have for meta-GGAs. So each permittivity that is labelled r²SCAN+rVV10 has that functional's structure and forces, but PBEsol's optical part and Born charges on that structure. For fields of 1 MV/cm, the atoms are relaxed at fixed strain under the field's forces on their zero-field Born charges, with the symmetry that the field leaves. Gaps are on a finer mesh through Γ. A hybrid's is for the r²SCAN+rVV10 structure, as PBEsol's gap there plus the hybrid's change from it on a coarse mesh. The dielectric-dependent hybrid is PBE0 with its share of exact exchange set to 1 over PBEsol's mean optical permittivity there.", "definitions": "Permittivities are relative and at fixed strain, for one domain with classical ions at 0 K, and have no part from moving walls, hopping defects or carriers. a, b and c are the conventional axes of the ideal anatase structure, as this cell deforms them. Where it shears them, values along a, b and c are along the three perpendicular directions that lie nearest to them. A mean is a third of the trace. A numerical range is for every force constant being 0.1 eV/Å² stiffer or softer, and a permittivity is given as over a value where a direction that carries a dipole is too flat to resolve. The permittivity between two fields is the change in electric displacement over the change in field, each applied to the relaxed cell. An axis's soft mode is the lowest transverse vibration that gives at least a tenth of the ions' permittivity along it, or else the one that gives most. Where several give about a tenth, a slight change in the forces can change which that is. Even with no strain, a film's plane can split equal vibrations, and so their share. A negative frequency is an imaginary one. A polar distortion is one that allows a polarisation which the ions on their ideal sites wouldn't, and may be only a dopant's off-centring. Shifts are from the nearest ideal sites, less the anions' mean shift. Their polarisation has no part from the electrons, and includes that of the atoms that move around a dopant or vacancy, which isn't ferroelectricity. Space groups hold within 0.012 Å, and coordinations are Hoppe's effective ones. A cell's framework is the bonds of the cations on Ti's sites, up to 1.3 times each one's mean length. The cell counts as its phase while it keeps most of the ideal framework's bonds, gains few others, and keeps roughly its shape, so it may be tilted, distorted, or rebuilt around a dopant.", "known_errors": ["Against measurements, where the first method is judged by marks that were set beforehand. In these checks alone, a cell with any polar distortion counts as having a 1/ε of 0, since none of the measured crystals is ferroelectric.", "1/ε of rutile, anatase, SnO₂ and GeO₂ at room temperature, in r²SCAN+rVV10, PBEsol and the LDA: 7 values are off by a mean 27%, 31% and 21%, or with signs −23%, −31% and −19% (mark 20%). That misses.", "1/ε of rutile, titanates and BaZrO₃ under 50 K, in r²SCAN+rVV10, PBEsol and the LDA: 6 values are off by a mean 32%, 49% and 31%, or with signs −27%, −49% and −2.7% (mark 20%). That misses.", "1/ε between undoped oxides or their axes, in r²SCAN+rVV10, PBEsol and the LDA: 20 changes are off by 23%, 24% and 26% of their mean size (mark 50%); the sign is right in 20, 20 and 20 of 20 (mark 80%). That passes. Scored again afterwards, with each polar cell's own permittivity: 20 changes are off by 24%, 26% and 26% of their mean size; the sign is right in 20, 19 and 20 of 20.", "Anatase's soft mode under strain, with no measurement on strained rutile, in r²SCAN+rVV10, PBEsol and the LDA: 3 changes are off by 113%, 121% and 62% of their mean size (mark 50%); the sign is right in 3, 3 and 3 of 3 (mark 100%). That misses.", "SrTiO₃'s permittivity between ±1 MV/cm at room temperature, from a fit that is probably extrapolated, and which of two directions in rutile a field lowers more, in r²SCAN+rVV10, PBEsol and the LDA: 1 value is off by 39%, 54% and 17%, or with signs 39%, 54% and 17% (mark 30%); the sign is right in 1, 1 and 1 of 1 (mark 100%). That misses.", "Undoped oxides' soft modes at room temperature, in r²SCAN+rVV10, PBEsol and the LDA: 11 values are off by a mean 17%, 27% and 15%, or with signs −14%, −27% and −9% (mark 15%). That misses.", "Lattice constants from rutile to RuO₂, IrO₂ and SnO₂, in r²SCAN+rVV10, PBEsol and the LDA: 6 changes are off by 10%, 17% and 16% of their mean size (mark 20%); the sign is right in 6, 6 and 6 of 6 (mark 100%). That passes.", "Undoped oxides' lattice constants at room temperature, in r²SCAN+rVV10, PBEsol and the LDA: 12 values are off by a mean 0.2%, 0.3% and 1.2%, or with signs −0.2%, −0.3% and −1.2% (mark 0.5%). That passes.", "Undoped oxides' optical permittivity, which for the first method is PBEsol's on its structure, in r²SCAN+rVV10, PBEsol and the LDA: 7 values are off by a mean 15%, 16% and 15%, or with signs 15%, 16% and 15% (mark 10%). That misses.", "Undoped oxides' gaps, mostly optical ones, in HSE06, the dielectric-dependent hybrid, r²SCAN+rVV10, PBEsol and the LDA: 18 values are off by a mean 8%, 6%, 29%, 42% and 40%, or with signs −2.6%, 3.0%, −29%, −42% and −40% (mark 10%); 11 changes are off by 38%, 20%, 38%, 48% and 43% of their mean size (mark 50%); the sign is right in 10, 11, 10, 9 and 10 of 11 (mark 80%). That passes.", "A ferroelectric cell's permittivity is that of one frozen domain. So a dopant or strain that makes it more polar can lower it here, and yet raise it at room temperature, by bringing the Curie point nearer. No such permittivity has a check against measurements.", "A finer k-mesh moved a soft mode's force constant by up to 0.1 eV/Å² in rutile, anatase and SrTiO₃, which is about 3% of a permittivity of 100, and 30% of one of 1,000. Equivalent axes can differ by as much. Four cases were repeated whole on finer meshes, which moved their gaps by under 1%.", "In the first 63 repeats in Quantum ESPRESSO, with other potentials, PBEsol's 1/ε differed by a median 3%. Soft crystals differed more: KTaO₃'s permittivity was about 330 here and 2,500 there, and BaO's 109 and 75.", "The learned potential slightly favours polar forms. Of the first 135 cells that were searched again from another seed, two ended lower, by 1 and 4 meV per formula unit. "], "static_permittivity_normal_to_the_film": {"r²SCAN+rVV10": 56.1, "PBEsol": 61.8, "LDA": 52.3}, "static_permittivity_along_a_b_c": {"r²SCAN+rVV10": [59.4, 52.7, 27.3], "PBEsol": [65.5, 57.1, 29.1], "LDA": [55.1, 49.0, 27.0]}, "mean_static_permittivity": {"r²SCAN+rVV10": 46.5, "PBEsol": 50.6, "LDA": 43.7}, "optical_permittivity_along_a_b_c": {"PBEsol on the r²SCAN+rVV10 structure": [6.82, 6.92, 6.27], "PBEsol": [6.81, 6.91, 6.26], "LDA": [6.85, 6.95, 6.27]}, "normal to the film": {"static_permittivity's_numerical_range": {"r²SCAN+rVV10": [55.4, 56.9], "PBEsol": [60.9, 62.7], "LDA": [51.6, 52.9]}, "permittivity_between_fields_of_±1_MV_per_cm": {"r²SCAN+rVV10": 55.7, "PBEsol": 61.2, "LDA": 52.1}, "polarisation_gained_in_each_field_uC_per_cm2": {"r²SCAN+rVV10": [4.85, 4.85], "PBEsol": [5.33, 5.33], "LDA": [4.53, 4.53]}, "energy_stored_in_each_field_J_per_cm3": {"r²SCAN+rVV10": [2.4, 2.4], "PBEsol": [2.64, 2.64], "LDA": [2.26, 2.26]}}, "soft_mode_along_a_b_c_per_cm": {"r²SCAN+rVV10": [233, 251, 344], "PBEsol": [218, 237, 330], "LDA": [232, 250, 350]}, "its_share_of_the_ions'_permittivity": {"r²SCAN+rVV10": [0.83, 0.78, 1.0], "PBEsol": [0.83, 0.78, 1.0], "LDA": [0.77, 0.72, 1.0]}, "the_cell's_lowest_and_highest_optical_vibration_per_cm": {"PBEsol": [65, 813]}, "gap_eV": {"r²SCAN+rVV10": 2.54, "PBEsol": 2.14, "LDA": 2.11, "HSE06": 3.69, "dielectric-dependent hybrid": 3.5}, "dielectric-dependent_hybrid's_share_of_exact_exchange": 0.15, "space_group": {"r²SCAN+rVV10": "C2/m", "PBEsol": "C2/m", "LDA": "C2/m"}, "a_b_c_A": {"r²SCAN+rVV10": [3.786, 3.756, 9.499], "PBEsol": [3.782, 3.751, 9.523], "LDA": [3.753, 3.724, 9.434]}, "angles_deg": {"r²SCAN+rVV10": [90.0, 89.5, 90.0], "PBEsol": [90.0, 89.5, 90.0], "LDA": [90.0, 89.5, 90.0]}, "volume_per_formula_unit_A3": {"r²SCAN+rVV10": 33.77, "PBEsol": 33.77, "LDA": 32.96}, "mean_polar_shift_of_Ti_along_a_b_c_A": {"r²SCAN+rVV10": [0.0, 0.0, 0.0], "PBEsol": [0.0, 0.0, 0.0], "LDA": [0.0, 0.0, 0.0]}, "as_a_film": {"normal_along_a_b_c": [0.93, 0.0, 0.37], "mean_stress_in_the_plane_GPa": {"r²SCAN+rVV10": -1.5, "PBEsol": -1.4, "LDA": -1.5}, "energy_over_the_stress-free_cell_meV_per_formula_unit": {"r²SCAN+rVV10": 1.5, "PBEsol": 1.5, "LDA": 1.5}}, "what_explains_them_in_r²SCAN+rVV10": {"by_element": {"Ti": {"mean_bond_A": 1.942, "shortest_bond_A": 1.921, "coordination": 6.0, "largest_shift_A": 0.01, "mean_PBEsol_born_charge_along_a_b_c_e": [6.51, 6.62, 5.72]}, "O": {"largest_shift_A": 0.01, "mean_PBEsol_born_charge_along_a_b_c_e": [-3.25, -3.31, -2.86]}}, "framework's_bonds": {"ideal": 48, "lost": 0, "new": 0}, "valence_edge": {"over_the_mean_potential_at_the_oxygen_cores_eV": 122.29, "elements'_shares": {"O": 0.97}}, "conduction_edge": {"over_the_mean_potential_at_the_oxygen_cores_eV": 124.84, "elements'_shares": {"Ti": 0.98}}}, "changes": {"from": "anatase TiO₂, as a (101) film at 0% biaxial strain", "1000 over the static permittivity normal to the film": {"r²SCAN+rVV10": -0.8, "PBEsol": -0.8, "LDA": -1.0, "methods_agree_on_the_sign": "yes"}, "1000 over the mean static permittivity": {"r²SCAN+rVV10": 0.5, "PBEsol": 0.5, "LDA": 0.5, "methods_agree_on_the_sign": "yes"}, "the permittivity between fields of ±1 MV/cm normal to the film": {"r²SCAN+rVV10": 2.3, "PBEsol": 2.9, "LDA": 2.5, "methods_agree_on_the_sign": "yes"}, "the gap, in eV": {"r²SCAN+rVV10": -0.01, "PBEsol": 0.0, "LDA": 0.0, "HSE06": 0.0, "dielectric-dependent hybrid": 0.0, "methods_agree_on_the_sign": "too close to tell"}}, "a_further_search": "A search three times as long as the first, from another seed, ended no more than 0.5 meV per formula unit lower in PBEsol.", "r²SCAN+rVV10_structure": {"cell_A": [[3.786, 3.756, 0.019], [3.786, -3.756, 0.019], [-0.03, 0.0, -9.499]], "fractional_positions": {"Ti": "0.9986 0.4986 0.5008; 0.4986 0.9986 0.5008; 0.2514 0.2514 0.2492; 0.9986 0.9986 0.0008; 0.2514 0.7514 0.7492; 0.7514 0.2514 0.7492; 0.7514 0.7514 0.2492; 0.4986 0.4986 0.0008", "O": "0.0014 0.5014 0.2916; 0.0007 0.5007 0.7084; 0.0014 0.0014 0.7916; 0.5014 0.0014 0.2916; 0.2493 0.2493 0.0416; 0.2486 0.2486 0.4584; 0.5007 0.0007 0.7084; 0.0007 0.0007 0.2084; 0.2493 0.7493 0.5416; 0.2486 0.7486 0.9584; 0.5014 0.5014 0.7916; 0.7493 0.2493 0.5416; 0.7493 0.7493 0.0416; 0.7486 0.7486 0.4584; 0.7486 0.2486 0.9584; 0.5007 0.5007 0.2084"}}, "run_times": ["a search with the learned potential PET-MAD, 3 runs (24 atoms): 45 to 62 s each on 16 vCPUs (AMD EPYC, Intel Xeon).", "PBEsol relaxation in VASP, 5 runs (24 atoms): 118 to 194 s each on 16 vCPUs (AMD EPYC, Intel Xeon).", "PBEsol forces on displaced atoms in VASP, 2 runs (24 atoms): 534 to 558 s each on 16 vCPUs (AMD EPYC, Intel Xeon).", "r²SCAN+rVV10 relaxation in VASP, 2 runs (24 atoms): 640 to 986 s each on 16 vCPUs (AMD EPYC, Intel Xeon).", "PBEsol permittivity and Born charges by perturbation theory in VASP, 3 runs (24 atoms): 525 to 895 s each on 16 vCPUs (AMD EPYC).", "r²SCAN+rVV10 forces on displaced atoms in VASP, 3 runs (24 atoms): 698 to 898 s each on 16 vCPUs (AMD EPYC).", "r²SCAN+rVV10 relaxation under constant forces in VASP (24 atoms): 690 s on 16 vCPUs (AMD EPYC).", "r²SCAN+rVV10 levels on a fine mesh in VASP (24 atoms): 511 s on 16 vCPUs (AMD EPYC).", "PBEsol relaxation under constant forces in VASP (24 atoms): 152 s on 16 vCPUs (AMD EPYC).", "PBEsol levels on a fine mesh in VASP, 3 runs (24 atoms): 258 to 319 s each on 16 vCPUs (AMD EPYC).", "LDA relaxation in VASP, 2 runs (24 atoms): 190 to 192 s each on 16 vCPUs (AMD EPYC, Intel Xeon).", "LDA forces on displaced atoms in VASP, 2 runs (24 atoms): 302 to 411 s each on 16 vCPUs (AMD EPYC).", "LDA permittivity and Born charges by perturbation theory in VASP (24 atoms): 367 s on 16 vCPUs (Intel Xeon).", "LDA relaxation under constant forces in VASP (24 atoms): 148 s on 16 vCPUs (AMD EPYC).", "LDA levels on a fine mesh in VASP (24 atoms): 285 s on 16 vCPUs (AMD EPYC).", "HSE06 single point in VASP, 2 runs (24 atoms): 485 to 606 s each on 32 vCPUs (AMD EPYC).", "dielectric-dependent hybrid single point in VASP (24 atoms): 529 s on 32 vCPUs (AMD EPYC)."]}